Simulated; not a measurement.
{"formula": "TiGeSi", "space_group": "Cmcm", "property": "plasma frequency and Fermi velocity", "method": {"name": "r²SCAN", "program": "The DFT code and BoltzTraP2 26.3.1", "known_error": "In our tests on 28 metals, its plasma frequencies missed the measured ones by 13% in the median and were mostly too high, most of all in the magnets Fe and FeSn, at 1.7 and 2.6 times the measured."}, "notes": ["BoltzTraP2 interpolated the bands from 2531 irreducible k-points. The sums over the Fermi surface are at 300 K, without spin–orbit coupling. The plasma frequency is Drude's, unscreened. All electrons are taken to have one mean free path λ, which isn't calculated. Correlations that make electrons heavier are left out."], "values": {"plasma_frequency_eV": 3.03, "rms_fermi_velocity_1e5_m_per_s": 4.74, "resistivity_times_mean_free_path_1e-16_ohm_m2": 26.4, "lowest_plasma_frequency_eV": 2.0, "highest_plasma_frequency_eV": 3.55, "resistivity_times_mean_free_path_along_best_axis_1e-16_ohm_m2": 19.8, "resistivity_times_mean_free_path_along_worst_axis_1e-16_ohm_m2": 50.0}, "structure": {"cell": {"a": 3.575, "b": 14.085, "c": 3.608}, "sites": [["Ti", "4c", 0, 0.1088, 0.25], ["Ge", "4c", 0, 0.4366, 0.25], ["Si", "4c", 0, 0.7499, 0.25]], "relaxed_in": "r²SCAN", "starting_structure": "a calculated one from the Alexandria database"}, "ground_state": {"method": "r²SCAN", "program": "dft", "energy_above_hull_meV_per_atom": 56, "magnetic_order": "none"}, "notes_on_the_results": {"notes": ["The plasma frequency is 3.55 eV along c, 3.30 along a and 2.00 along b, with a root mean square of 3.03.", "The resistivity times λ is 19.8 × 10⁻¹⁶ Ω m² along c, 23.2 along a and 50.0 along b, with a harmonic mean of 26.4."]}, "run_times": {"this_property": ["r²SCAN single point with band energies, 4 runs (6 atoms, 540 k-points): from 8 s (bands at 152 k-points) to 13 s (bands at 320 k-points) on 4 vCPUs (AMD EPYC), summing to 46 s.", "r²SCAN single point with band energies, 3 runs (6 atoms, 540 k-points): from 7 s (bands at 369 k-points) to 19 s (bands at 2,531 k-points) on 16 vCPUs (AMD EPYC), summing to 33 s.", "BoltzTraP2, band interpolation and Boltzmann transport, 4 runs (6 atoms, 4 bands): from 3 s (152 irreducible k-points) to 31 s (2,531 irreducible k-points) on 4 vCPUs (Intel Xeon), summing to 42 s.", "Together these used 15 vCPU-minutes."]}}